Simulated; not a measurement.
{"formula": "Cs6I2Br3", "space_group": "C2/m", "property": "Bader charges", "method": {"name": "r²SCAN+rVV10, with Bader's analysis of the density", "program": "our DFT code", "known_error": "In our tests on over 100 crystals, our DFT code's and VASP's mean charges of an element differed by 0.01 e in the median, and by about 0.3 e at most, in perchlorates, where our DFT code's match a calculation with all the electrons."}, "notes": ["A Bader charge is not an oxidation state: in a salt it's usually smaller, and in an alloy it also counts how the atoms share the space.", "Our own script averages the atoms' charges, and gives any maximum of the density on a bond between two like atoms of a non-metal or metalloid to those atoms.", "The values leave out spin–orbit coupling.", "The remaining notes are on the crystal's structure and ground state.", "r²SCAN+rVV10 can choose the wrong magnetic order, or give one to a crystal that really has none."], "caution": "The crystal's structure or ground state is in some doubt; see the notes after the results.", "structure": {"cell": {"a": 9.099, "b": 15.746, "c": 9.078, "beta": 109.59}, "sites": [["Cs", "4i", 0.2619, 0, 0.2666], ["Cs", "8j", 0.2491, 0.1633, 0.7362], ["I", "4g", 0, 0.1658, 0], ["Br", "2c", 0, 0, 0.5], ["Br", "4h", 0, 0.3299, 0.5]], "relaxed_in": "r²SCAN+rVV10", "starting_structure": "a calculated one from the Alexandria database"}, "values": {"mean_charges_e": {"Cs": 0.77, "I": -0.83, "Br": -0.85}, "mean_basin_volumes_Å3": {"Cs": 46.7, "I": 64.5, "Br": 50.2}, "electrons_outside_the_atoms_per_formula_unit": 0.41}, "ground_state": {"method": "r²SCAN+rVV10", "program": "our DFT code", "energy_above_hull_meV_per_atom": 59, "magnetic_order": "ferromagnetic", "kind_of_order_is_decided_in_this_method": false}, "notes_on_the_results": {"notes": ["The density has maxima away from the nuclei, whose 0.41 electrons per formula unit belong to no atom.", "The basins leave out 9% of the cell, where the density is under 0.001 electrons per bohr³ or belongs to no atom.", "The remaining notes are on the crystal's structure and ground state.", "In r²SCAN+rVV10, a gap as narrow as this crystal's is often half the real one, or less."]}, "run_times": {"this_property": ["Our DFT code, r²SCAN+rVV10 single point with Bader charges (11 atoms, 180 k-points, spin-polarised): 51 s on 16 vCPUs (AMD EPYC)."]}}